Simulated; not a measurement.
{"series": "Core levels after adsorption of the compounds MF6 on amorphous HfO₂ with 6.7 F per nm²", "what_changes": "the central atom M", "about": "These values are gathered from the members' own records, and the series may have further members that aren't given here. A pair of members is compared in the methods that have both. The methods disagree on it if two put it in opposite orders, each by more than any stated margin, and it's otherwise too close to tell if one is within that margin. Signs are counted likewise. A percentage is null where the mean size is within the margin. Agreement between methods doesn't show that they're right.", "quantities": [{"quantity": "shift of the named atom's line from the free molecule's, in eV", "methods_and_checks": ["Plane-wave PAW DFT in VASP 6.6.1, as the difference of total energies with and without a core hole, corrected on a surface for the hole's periodic images. Each functional takes the same structure, which r²SCAN+rVV10 in our DFT code relaxed, mostly from a learned potential's proposal. Each element's binding energies are tied to one measured line, so the functionals' agreement on their size shows little, and it's their changes between members that test them. The runs have a frozen core, and on our test molecules r²SCAN's 2p shifts of Al, Si, P and S were on average 6 to 7% larger than all-electron PySCF's, by up to 0.6 eV, and some metals' were off by as large a share or more. A small shift whose initial- and final-state parts nearly cancel can be off by a larger one. A member with unlike atoms of an element gives the sort that its note names. Unless the quantity names an element, that atom can be of another element from one member to the next, as the one that binds comes first. Outside metals each face has its own zero, its vacuum level, so a change of binding energy between faces includes that of their potentials, and spectra wouldn't show it as it stands. Members can differ in their site and coverage, and their own records have the known errors."], "members": [{"member": "MoF6", "note": "3d5/2 of Mo in MoF6, bonded to 6 F, and to O of the surface; counted from free MoF6's Mo bonded to 6 F; its own record has a doubt; its sort is unchecked against measurements. Its energy was slow to settle, probably as electrons drifted into a level that the hole pulls down, so every functional's value may include some or all of that transfer. Its values, but for PBEsol's, are from a second start, which stops sooner, with less transfer of electrons, and where a transfer is real the first may be the better.", "HSE06": -3.57, "PBEsol": -3.37}, {"member": "WF6", "note": "4f7/2 of W in WF6, bonded to 6 F, and to O of the surface; counted from free WF6's W bonded to 6 F; its own record has a doubt; its sort is unchecked against measurements. Its energy was slow to settle, probably as electrons drifted into a level that the hole pulls down, so every functional's value may include some or all of that transfer.", "r²SCAN": -3.03, "HSE06": -3.09, "PBEsol": -2.89}]}, {"quantity": "F 1s binding energy from the clean face's vacuum level, in eV", "methods_and_checks": ["Plane-wave PAW DFT in VASP 6.6.1, as the difference of total energies with and without a core hole, corrected on a surface for the hole's periodic images. Each functional takes the same structure, which r²SCAN+rVV10 in our DFT code relaxed, mostly from a learned potential's proposal. Each element's binding energies are tied to one measured line, so the functionals' agreement on their size shows little, and it's their changes between members that test them. The runs have a frozen core, and on our test molecules r²SCAN's 2p shifts of Al, Si, P and S were on average 6 to 7% larger than all-electron PySCF's, by up to 0.6 eV, and some metals' were off by as large a share or more. A small shift whose initial- and final-state parts nearly cancel can be off by a larger one. A member with unlike atoms of an element gives the sort that its note names. Unless the quantity names an element, that atom can be of another element from one member to the next, as the one that binds comes first. Outside metals each face has its own zero, its vacuum level, so a change of binding energy between faces includes that of their potentials, and spectra wouldn't show it as it stands. Members can differ in their site and coverage, and their own records have the known errors."], "members": [{"member": "MoF6", "note": "1s of F in MoF6, bonded to Mo, and to Hf of the surface; its sort is unchecked against measurements", "r²SCAN": 690.66, "HSE06": 690.65, "PBEsol": 690.64}, {"member": "WF6", "note": "1s of F in WF6, bonded to W, and to Hf of the surface; its sort is unchecked against measurements", "r²SCAN": 690.91, "HSE06": 690.89, "PBEsol": 690.88}], "agreement": {"margin": 0.1, "all methods": {"on_each_member's_sign": {"agree": 2, "disagree": 0}, "on_each_pair's_order": {"agree": 1, "disagree": 0}}, "HSE06 against r²SCAN": {"on_each_member's_sign": {"agree": 2, "disagree": 0}, "on_each_pair's_order": {"agree": 1, "disagree": 0}, "mean_difference": -0.015, "mean_absolute_difference_as_percent_of_the_mean_size": 0.0, "mean_absolute_difference_in_changes_between_members_as_percent_of_their_mean_size": 4.0}, "PBEsol against r²SCAN": {"on_each_member's_sign": {"agree": 2, "disagree": 0}, "on_each_pair's_order": {"agree": 1, "disagree": 0}, "mean_difference": -0.025, "mean_absolute_difference_as_percent_of_the_mean_size": 0.0, "mean_absolute_difference_in_changes_between_members_as_percent_of_their_mean_size": 4.0}}}, {"quantity": "shift from the substrate's own line, of a surface atom that the species has changed, in eV", "methods_and_checks": ["Plane-wave PAW DFT in VASP 6.6.1, as the difference of total energies with and without a core hole, corrected on a surface for the hole's periodic images. Each functional takes the same structure, which r²SCAN+rVV10 in our DFT code relaxed, mostly from a learned potential's proposal. Each element's binding energies are tied to one measured line, so the functionals' agreement on their size shows little, and it's their changes between members that test them. The runs have a frozen core, and on our test molecules r²SCAN's 2p shifts of Al, Si, P and S were on average 6 to 7% larger than all-electron PySCF's, by up to 0.6 eV, and some metals' were off by as large a share or more. A small shift whose initial- and final-state parts nearly cancel can be off by a larger one. A member with unlike atoms of an element gives the sort that its note names. Unless the quantity names an element, that atom can be of another element from one member to the next, as the one that binds comes first. Outside metals each face has its own zero, its vacuum level, so a change of binding energy between faces includes that of their potentials, and spectra wouldn't show it as it stands. Members can differ in their site and coverage, and their own records have the known errors."], "members": [{"member": "MoF6", "note": "1s of surface O bonded to Hf, and to Mo of the species; its own record has a doubt; its sort is unchecked against measurements. Its energy was slow to settle, probably as electrons drifted into a level that the hole pulls down, so every functional's value may include some or all of that transfer. Its values, but for PBEsol's, are from a second start, which stops sooner, with less transfer of electrons, and where a transfer is real the first may be the better.", "HSE06": 1.52, "PBEsol": 1.26}, {"member": "WF6", "note": "1s of surface O bonded to Hf, and to W of the species; its sort is unchecked against measurements", "r²SCAN": 0.98, "HSE06": 1.05, "PBEsol": 0.88}]}]}